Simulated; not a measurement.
{"step": "Ir(EtCp)* + O* → Ir* + cyclo[C(CH2CH3)(O)CHCHCHCH]*", "abbreviations": {"EtCp": "ethylcyclopentadienyl, C7H9"}, "face": "Ir(211)", "about": "Part of a network of reactions for the thermal atomic layer deposition of Ir on itself. The slab was cut from the crystal at rev-vdW-DF2's lattice (a = 3.859 Å), and is 8.5 Å thick, with its lowest 50% of atoms held. It has (111) terraces three atoms wide, between (100) steps. In rev-vdW-DF2's tests of this slab with Cl, CO and an adatom, a finer k-mesh than the energies' moved an energy of adsorption by up to 0.008 eV (0.4%), a wider cell (where the site was the same) by 0.009 eV (0.5%), and more held layers by 0.02 eV (1.2%), where the percentages are of those energies' mean size.", "method": "Plane-wave PAW DFT in our DFT code. rev-vdW-DF2 made the structures and vibrations, from starts that learned potentials proposed, and r²SCAN+rVV10, optB88-vdW and RPBE are single points on those structures. optB88-vdW is close kin to rev-vdW-DF2, so their agreement shows little, and RPBE has no dispersion, so it binds large fragments too weakly. A star marks what is adsorbed. Each fragment is alone in its cell on a clean face, where a film that grows is crowded and rough. Energies are electronic, with no zero-point energy unless they say so. The slab is Ir72, with its lowest 36 atoms held, in a cell of 1.09 nm² by 27.5 Å, with a dipole correction. Its k-mesh is 2×2 shifted for structures and 3×3 shifted for energies, which are extrapolated from a Gaussian smearing of 0.2 eV. Each energy had a search for lower electronic states. rev-vdW-DF2's also tested for a magnet, and the other methods have spin only where it found one. Wavenumbers are with the slab held still, so by the reduced mass the stretch of a bond to one of its atoms is too low, by up to about half where that atom is much the lighter. Reactants and products are each at their lowest found, and apart, from runs that aren't among those timed here. Atoms count as bonded within 1.22 times the sum of their covalent radii plus 0.1 Å, and hollows of different stacking aren't told apart.", "search": "The learned potential PET-MAD began 32 scans, and refined the lowest. Another learned potential climbed from 32 copies of the lowest tops. DFT tried 2 of the lowest paths, and a lower one may exist. Moves between sites and conformers are taken to be faster than the step. One calculator jumped between all these structures, which is the likely cause of any warning on its trajectory's energy.", "known_errors": ["Against 15 barriers of small molecules on Ru, Rh, Ir and NiAl, derived from measurements (three are those of functionals that match molecular beams, one of them RPBE), the mean absolute error was 0.41 eV (46% of the mean size) in rev-vdW-DF2, 0.50 (55%) in r²SCAN+rVV10, 0.35 (39%) in optB88-vdW and 0.16 (18%) in RPBE. On average rev-vdW-DF2 put the 7 from the gas 0.56 eV (77%) too low, the 5 splittings on the surface 0.29 eV (31%) too low and the 3 recombinations 0.28 eV (22%) too high. In rev-vdW-DF2, 29 differences between them of over 0.2 eV (0.87 on average) were 58% off, and 86% had the right sign. So rev-vdW-DF2 missed our pass mark (0.2 eV and 25%, with differences under 50% off and 85% right in sign). RPBE met it. Trends between faces are barely tested. No measured case had a halogen, a precursor or a large ligand, or was on Mo or a silicide.", "In all 26 whole reactions that were checked against tabulated enthalpies (of metal halides, carbonyls and RuO₄), all four methods put the way from the gaseous precursor to the film too far uphill, by a mean 1.6 to 1.9 eV a molecule (47% to 57% of the mean size). Their spread doesn't show this error, and how it's shared among the steps is unknown.", "A random 162 steps were searched again on PET-MAD alone, about three times as hard and from another seed. In rev-vdW-DF2 its top was over 0.1 eV lower (about 14% of a typical barrier) in 24, and that much higher in 11. Only 10 of the lower ones were converged saddles that lead to the products, and those were at most 0.5 eV lower.", "As a test of the program alone, VASP made r²SCAN+rVV10 single points on the same structures for 1099 steps of smaller fragments without spin. Its barriers differed from our DFT code's by a mean 0.004 eV (0.6% of their mean size), and by at most 0.03."], "outcome": "The top is a saddle that was converged on DFT's forces, with a negative curvature along its mode. DFT relaxations from its two sides gave the structures before and after it. Those could stop at 0.05 eV/Å, so either may be a shelf and no true minimum. It's the highest point of a path of several stages, not all of which DFT followed.", "reaction_energy_eV": {"rev-vdW-DF2": 0.98, "r²SCAN+rVV10": 1.06, "optB88-vdW": 0.97, "RPBE": 0.89, "range": "0.17 eV, 17% of their mean size (0.09 eV without RPBE)", "signs": "agree"}, "in_rev-vdW-DF2": {"apart": {"Ir(EtCp)*": "Ir to 5 Ir; C to 1 Ir (×4)", "O*": "O to 2 Ir", "Ir*": "Ir to 5 Ir", "cyclo[C(CH2CH3)(O)CHCHCHCH]*": "O to 1 Ir; C to 1 Ir (×4)"}, "along_the_path": {"before": {"eV_against_the_top_on_the_structures_mesh": -0.32, "parting_Ir1–C14_Å": 2.04, "forming_C9–O18_Å": 1.46, "bonded": "Ir to 4 Ir; C to 1 Ir (×3); O to 2 Ir"}, "top": {"eV_against_the_top_on_the_structures_mesh": 0.0, "parting_Ir1–C14_Å": 2.44, "forming_C9–O18_Å": 1.47, "bonded": "Ir to 5 Ir; C to 1 Ir (×3); O to 2 Ir"}, "after": {"eV_against_the_top_on_the_structures_mesh": -0.6, "parting_Ir1–C14_Å": 3.46, "forming_C9–O18_Å": 1.45, "bonded": "Ir to 5 Ir; C to 1 Ir (×3); O to 2 Ir"}}, "at_the_top": {"bonds_to_the_slab_Å": {"Ir1–Ir(s)": [2.49, 2.52, 2.77, 2.87], "C10–Ir(s)": [2.15], "C12–Ir(s)": [2.18], "C16–Ir(s)": [2.1], "O18–Ir(s)": [2.09, 2.16]}, "own_bonds_Å": {"C2–C6": 1.53, "C6–C9": 1.55, "C9–C10": 1.55, "C10–C12": 1.52, "Ir1–C14": 2.44, "C12–C14": 1.48, "C9–C16": 1.57, "C14–C16": 1.51, "C9–O18": 1.47}, "bader_charge_e": -0.73, "bader_charges_e": {"Ir1": -0.01, "C2": 0.03, "C6": 0.05, "C9": 0.42, "C10": -0.1, "C12": -0.09, "C14": -0.1, "C16": -0.14, "O18": -0.9}, "work_function_eV": {"clean": 5.53, "with_it": 4.59}, "d_band_centre_of_the_bonded_atoms_when_clean_eV": -2.11, "largest_move_of_a_slab_atom_Å": 0.15, "wavenumbers_cm-1": "116i 86 98 103 146 153 166 192 230 249 316 325 370 420 440 483 500 596 611 641 702 776 777 826 850 897 915 936 954 965 1019 1026 1036 1068 1120 1169 1183 1218 1257 1264 1296 1362 1422 1449 1450 2833 2848 2921 2946 2948 2964 2984 3010 3013"}}, "notes_on_the_results": {"doubts": ["Ir(EtCp)* has a ring that lies on the slab, and holds its Ir by only one carbon, so it's well on the way to splitting."]}, "run_times": ["a search for a fragment's poses with the learned potential PET-MAD (89 atoms): 876 s on 16 vCPUs (AMD EPYC).", "a search for a step's saddles with the learned potential PET-MAD (90 atoms): 3,175 s on 16 vCPUs (Intel Xeon).", "rev-vdW-DF2 search for a saddle and its ends in our DFT code, with the learned potential PET-MAD choosing the steps (90 atoms): 3,170 s on 16 vCPUs (AMD EPYC).", "rev-vdW-DF2 relaxation of a slab in our DFT code (72 atoms): 37 s on 16 vCPUs (AMD EPYC).", "rev-vdW-DF2 single point on a slab in our DFT code, with a search for lower electronic states, 3 runs (72 to 90 atoms): 43 to 546 s each on 16 vCPUs (AMD EPYC).", "r²SCAN+rVV10 single point on a slab in our DFT code, with a search for lower electronic states, 2 runs (72 to 90 atoms): 302 to 542 s each on 16 vCPUs (AMD EPYC, Intel Xeon).", "optB88-vdW single point on a slab in our DFT code, with a search for lower electronic states, 2 runs (72 to 90 atoms): 62 to 76 s each on 16 vCPUs (AMD EPYC).", "RPBE single point on a slab in our DFT code, with a search for lower electronic states, 2 runs (72 to 90 atoms): 53 to 69 s each on 16 vCPUs (AMD EPYC).", "searches for saddles and their ends with a learned potential, and not DFT (90 atoms): 31 s on one shared H100.", "rev-vdW-DF2 force constants of an adsorbate by finite differences in our DFT code, 3 runs (90 atoms): 673 to 3,536 s each on 16 vCPUs (AMD EPYC, Intel Xeon)."]}